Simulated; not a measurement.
{"formula": "Y3Zn2", "space_group": "P4/mbm", "property": "plasma frequency and Fermi velocity", "method": {"name": "r²SCAN", "program": "The DFT code and BoltzTraP2 26.3.1", "known_error": "In our tests on 28 metals, its plasma frequencies missed the measured ones by 13% in the median and were mostly too high, most of all in the magnets Fe and FeSn, at 1.7 and 2.6 times the measured."}, "notes": ["BoltzTraP2 interpolated the bands from 225 irreducible k-points. The sums over the Fermi surface are at 300 K, without spin–orbit coupling. The plasma frequency is Drude's, unscreened. All electrons are taken to have one mean free path λ, which isn't calculated. Correlations that make electrons heavier are left out."], "caution": "The crystal's structure or ground state is in some doubt; see the notes after the results.", "structure": {"cell": {"a": 8.166, "c": 3.794}, "sites": [["Y", "2a", 0, 0, 0], ["Y", "4h", 0.1655, 0.6655, 0.5], ["Zn", "4g", 0.3692, 0.8692, 0]], "relaxed_in": "r²SCAN", "starting_structure": "a calculated one from the Alexandria database"}, "values": {"plasma_frequency_eV": 2.27, "rms_fermi_velocity_1e5_m_per_s": 3.41, "resistivity_times_mean_free_path_1e-16_ohm_m2": 33.8, "lowest_plasma_frequency_eV": 1.63, "highest_plasma_frequency_eV": 3.19, "resistivity_times_mean_free_path_along_best_axis_1e-16_ohm_m2": 18.4, "resistivity_times_mean_free_path_along_worst_axis_1e-16_ohm_m2": 57.7}, "ground_state": {"method": "r²SCAN", "program": "dft", "energy_above_hull_meV_per_atom": 49, "magnetic_order": "none"}, "notes_on_the_results": {"notes": ["The plasma frequency is 1.63 eV in the ab plane and 3.19 along c, with a root mean square of 2.27. On their own k-mesh, these sums have 0.43 states per eV and atom at the Fermi level.", "The resistivity times λ is 57.7 × 10⁻¹⁶ Ω m² in the ab plane and 18.4 along c, with a harmonic mean of 33.8.", "The remaining notes are on the crystal's structure and ground state.", "Another structure of this formula, one from Alexandria in space group P4/mmm, lies 25 meV per atom below the crystal."]}, "run_times": {"this_property": ["r²SCAN single point with band energies (10 atoms, 192 k-points, bands at 42 k-points): 28 s on 4 vCPUs (Intel Xeon).", "r²SCAN single point with band energies, 4 runs (10 atoms, 192 k-points): from 9 s to 18 s (both of those: bands at 320 k-points) on 16 vCPUs (AMD EPYC), summing to 51 s.", "BoltzTraP2, band interpolation and Boltzmann transport, 3 runs (10 atoms, 12 bands): from 3 s (42 irreducible k-points) to 3 s (225 irreducible k-points) on 4 vCPUs (Intel Xeon), summing to 9 s.", "Together these used 16 vCPU-minutes."]}}